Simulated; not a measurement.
{"formula": "YPtSb", "space_group": "F-43m", "property": "phonon spectrum", "method": {"name": "harmonic phonons by finite displacements in r²SCAN", "program": "The DFT code for the forces and phonopy 4.13 for the interpolation, with our own scripts for the force constants and sums", "known_error": "In our tests of r²SCAN on insulators without moments, the highest optical frequency at Γ, without any longitudinal shift, was typically 1.3% from the measured one (91 crystals) and the entropy at 298 K 1.2% (62), with nine in ten within about 6 and 4%, but one soft polar mode was 30% too low."}, "notes": ["The force constants are from frozen waves at 8 distinct wavevectors, on a superlattice that is at least 18 Å across.", "The LO–TO splitting is from Born charges and ε∞ found by perturbation theory with r²SCAN.", "The optical frequencies at Γ are without the shift of the longitudinal modes.", "The sums over the modes are given whether or not the crystal survives to each temperature, and leave out anharmonicity and thermal expansion.", "An instability between the calculated wavevectors could be missed, as could a weak one to a uniform strain.", "The Debye temperature is that of a Debye spectrum with the same mean frequency, and can lie far from the usual one, which rests on the sound waves.", "The dispersion's lines are in the reciprocal axes of the conventional cell, and run from Γ up to the wave that doubles the primitive cell. A point with * is interpolated, which is least sure for the lowest branches, and can make a real mode imaginary. At ζ = 0 the longitudinal modes have their shift for that direction.", "The values leave out spin–orbit coupling.", "The remaining notes are on the crystal's structure and ground state.", "The ground state's two gaps alone don't show whether spin–orbit coupling has inverted the bands.", "With spin–orbit coupling a gap in r²SCAN is usually too narrow, unless the bands are inverted, so it needn't be nearer the real one than the gap without."], "caution": "The crystal's structure or ground state is in some doubt; see the notes after the results.", "structure": {"cell": {"a": 6.585}, "sites": [["Y", "4a", 0, 0, 0], ["Pt", "4c", 0.25, 0.25, 0.25], ["Sb", "4b", 0.5, 0.5, 0.5]], "relaxed_in": "r²SCAN", "starting_structure": "a measured one from the Crystallography Open Database"}, "values": {"has_imaginary_modes": false, "highest_frequency_cm-1": 205, "optical_frequencies_at_gamma_cm-1": [125, 125, 125, 184, 184, 184], "highest_longitudinal_frequency_at_gamma_cm-1": 187, "frequencies_at_zone_boundary_cm-1": {"L": [67, 67, 97, 133, 133, 143, 172, 172, 198], "X": [79, 79, 101, 106, 114, 114, 192, 192, 204]}, "dispersion_cm-1": {"(ζ, 0, 0)": {"ζ = 0": [0, 0, 0, 125, 125, 127, 184, 184, 187], "ζ = 1/4*": [28, 28, 52, 125, 125, 132, 183, 186, 186], "ζ = 1/2": [52, 52, 86, 123, 123, 134, 180, 189, 189], "ζ = 3/4*": [71, 71, 98, 117, 118, 118, 191, 191, 195], "ζ = 1": [79, 79, 101, 106, 114, 114, 192, 192, 204]}, "(ζ, ζ, 0)": {"ζ = 0": [0, 0, 0, 125, 125, 127, 184, 184, 187], "ζ = 1/4*": [40, 40, 69, 124, 129, 132, 177, 187, 189], "ζ = 1/2": [66, 68, 95, 115, 134, 141, 170, 186, 196], "ζ = 3/4*": [77, 78, 99, 106, 122, 130, 183, 188, 203], "ζ = 1": [79, 79, 101, 106, 114, 114, 192, 192, 204]}, "(ζ, ζ, ζ)": {"ζ = 0": [0, 0, 0, 125, 125, 127, 184, 184, 187], "ζ = 1/8*": [25, 25, 46, 126, 126, 129, 183, 183, 190], "ζ = 1/4": [47, 47, 79, 129, 129, 133, 179, 179, 194], "ζ = 3/8*": [62, 62, 94, 132, 132, 139, 174, 174, 197], "ζ = 1/2": [67, 67, 97, 133, 133, 143, 172, 172, 198]}}, "density_of_states": {"bin_width_cm-1": 20, "percent_of_modes": [0, 1, 4, 18, 10, 9, 23, 2, 9, 21, 3]}, "mean_frequency_cm-1": 129, "mean_frequency_by_element_cm-1": {"Y": 167, "Pt": 90, "Sb": 131}, "debye_temperature_of_the_mean_frequency_K": 248, "widest_gap_cm-1": 27, "branch_groups": [{"branches": 6, "range_cm-1": [0, 143], "kinetic_energy_percent": {"Pt": 47, "Sb": 42, "Y": 11}}, {"branches": 3, "range_cm-1": [170, 205], "kinetic_energy_percent": {"Y": 78, "Sb": 15}}], "zero_point_energy_meV_per_atom": 24.1, "vibrational_free_energy_meV_per_atom": {"50 K": 23, "100 K": 18, "200 K": -6, "298 K": -41, "600 K": -193, "1000 K": -455}, "vibrational_entropy_J_per_K_mol_atoms": {"50 K": 5.0, "100 K": 15.0, "200 K": 29.7, "298 K": 39.1, "600 K": 56.2, "1000 K": 68.9}, "isochoric_heat_capacity_J_per_K_mol_atoms": {"50 K": 9.9, "100 K": 18.6, "200 K": 23.0, "298 K": 24.1, "600 K": 24.7, "1000 K": 24.9}, "isochoric_specific_heat_at_298_K_J_per_g_K": 0.178, "mean_on_site_force_constant_N_per_m": {"Y": 155, "Pt": 105, "Sb": 131}, "rms_displacement_along_one_axis_at_298_K_Å": {"Y": 0.072, "Pt": 0.082, "Sb": 0.072}, "rms_displacement_along_one_axis_at_0_K_Å": {"Y": 0.036, "Pt": 0.033, "Sb": 0.034}}, "measured": ["Measured: Debye temperature 283 K (polycrystal, 92.4% dense, from elastic constants, from ultrasonic pulse-echo speeds of sound)."], "ground_state": {"method": "r²SCAN", "program": "dft", "energy_above_hull_meV_per_atom": 0, "magnetic_order": "none"}, "notes_on_the_results": {"notes": ["The zone's boundary is listed only where a wave doubles the cell. The softest mode there has 80% of its kinetic energy on Pt and 12% on Y, and moves the atoms mostly across the wavevector. Pt moves furthest.", "The remaining notes are on the crystal's structure and ground state.", "Without spin–orbit coupling, a narrow gap in r²SCAN of a compound of Sb, Te, Hg or Tl can be too wide as well as too narrow."]}, "run_times": {"this_property": ["r²SCAN single point, 3 runs (3 atoms, 1,024 k-points): 8 to 27 s each on 4 vCPUs (AMD EPYC), summing to 61 s.", "r²SCAN single point, 21 runs: from 16 s (6 atoms, 512 k-points) to 49 s (12 atoms, 256 k-points) on 16 vCPUs (AMD EPYC), summing to 10 min.", "r²SCAN DFPT permittivity and Born charges with their ground state (3 atoms, 8×8×8 k-mesh, further k-points of its own for the field's response): 21 s on 4 vCPUs (Intel Xeon).", "phonopy, phonon spectrum and thermal properties from given force constants (3 atoms): 2 s on 4 vCPUs (AMD EPYC).", "phonopy, phonon density of states from given force constants (3 atoms): 2 s on 4 vCPUs (AMD EPYC).", "phonopy, phonon dispersion from given force constants (3 atoms): 2 s on 4 vCPUs (AMD EPYC).", "Together these used 2.8 vCPU-hours."]}}